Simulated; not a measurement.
{"formula": "ZrSe1.848O0.152", "space_group": "P-3m1", "property": "random alloy", "of": {"alloy": "Zr(Se1-xOx)2", "x": 0.076}, "method": {"name": "r²SCAN+rVV10 on a special quasirandom cell of 99 atoms, at 0 K and without the entropy of mixing; the gap is HSE06's without spin–orbit coupling, self-consistent on one k-point, plus what a dense mesh adds in the end members, and with degenerate band edges averaged", "program": "The DFT code, and icet 4.0 for the arrangement", "known_error": "In our tests on 150 semiconductors to which it gave 1 to 4 eV, HSE06 missed the measured gap by 0.3 eV on average, and was up to about 1 eV too narrow in ionic ones; in 15 alloys, mostly of tetrahedral semiconductors, its bowing was 0.2 eV off on average."}, "notes": ["The distances are means over each shared site's 3 nearest atoms."], "values": {"band_gap_eV": 1.16, "band_gap_with_spin_orbit_eV": 1.03, "gap_type": "indirect", "valence_top_at": "Γ", "conduction_bottom_at": "L", "least_direct_gap_at_the_points_calculated_eV": 2.11, "gaps_to_the_conduction_edge_at_other_points_eV": {"M": 1.33}, "bowing_at_this_x_eV": 3.11, "bowing_with_spin_orbit_eV": 3.26, "end_members_gaps_in_this_structure_eV": {"ZrSe2": 0.96, "ZrO2": 5.53}, "mixing_energy_meV_per_atom": 13.5, "interaction_parameter_eV_per_shared_site": 0.289, "formation_energy_eV_per_atom": -1.702, "density_g_per_cm3": 5.27, "volume_Å3_per_atom": 25.17, "volume_above_vegards_law_percent": 2.4, "mean_nearest_neighbour_distances_Å": {"Zr–Se": 2.69, "Zr–O": 2.12}}, "structure": {"cell": {"a": 3.743, "c": 6.223}, "sites": [["Zr", "1a", 0, 0, 0], [{"Se": 0.924, "O": 0.076}, "2d", "1/3", "2/3", 0.2438]], "relaxed_in": "r²SCAN+rVV10", "starting_structure": "one between the relaxed ZrSe2 and ZrO2, both begun in the structure of ZrSe2, which is a calculated one from the Materials Project"}, "ground_state": {"method": "r²SCAN+rVV10", "program": "dft", "energy_above_hull_meV_per_atom": 37}, "notes_on_the_results": {"notes": ["The gap with spin–orbit coupling is HSE06's, less the 0.13 eV that the coupling takes from r²SCAN+rVV10's gap in this cell.", "The bowing is of the gap from Γ to L, which is 0.96 eV in ZrSe2 and 6.46 in ZrO2.", "Among measured and predicted phases the hull is of ZrSe2 (P-3m1) and ZrO2 (P2_1/c), and lies 24 meV per atom below the end members in this structure, from which the mixing energy is taken.", "The structure is the supercell's average, in ZrSe2's symmetry, and the atoms lie up to 0.89 Å from its sites. A learned potential took the relaxation's first steps, and DFT finished it.", "The formation energy is relative to ω-Zr (lower in r²SCAN+rVV10 than its usual form), O₂ molecules and trigonal Se."]}, "run_times": {"this_property": ["r²SCAN+rVV10 single point, 2 runs (3 atoms): 4 s (144 k-points, spin-polarised) and 4 s (576 k-points) on 4 vCPUs (Intel Xeon).", "r²SCAN+rVV10 relaxation, 2 runs (3 atoms): 7 s (576 k-points, 2 steps) and 8 s (288 k-points, 7 steps) on 4 vCPUs (Intel Xeon).", "r²SCAN+rVV10 single point with band energies, 3 runs (3 atoms, 320 k-points): from 3 s (bands at 12 k-points) to 7 s (bands at 190 k-points) on 4 vCPUs (Intel Xeon), summing to 14 s.", "The learned potential PET-MAD, first guess at the structure, which DFT may not use (3 atoms): 12 s on 4 vCPUs (AMD EPYC).", "r²SCAN+rVV10 single point, 4 runs (3 atoms): from 7 s (240 k-points, spin-polarised) to 13 s (264 k-points) on 4 vCPUs (Intel Xeon), summing to 35 s.", "r²SCAN+rVV10 relaxation, 4 runs (3 atoms): from 6 s (144 k-points, 6 steps) to 14 s (972 k-points, 2 steps) on 4 vCPUs, summing to 38 s.", "r²SCAN+rVV10 relaxation (99 atoms, 2×2×2 k-mesh, 6 steps): 4.8 min on 16 vCPUs (Intel Xeon).", "r²SCAN+rVV10 single point with band energies, 5 runs (3 atoms): from 3 s (240 k-points, bands at 55 k-points) to 10 s (240 k-points, bands at 194 k-points) on 4 vCPUs, summing to 30 s.", "r²SCAN+rVV10 single point with band energies (99 atoms, 1 k-point, bands at 14 k-points): 3.9 min on 16 vCPUs (Intel Xeon).", "The learned potential PET-MAD, relaxations of the shaken end members, with the choice of their supercell (99 atoms): 64 s on 4 vCPUs (AMD EPYC).", "HSE06 single point with band energies, 4 runs (3 atoms, bands at 10 k-points): from 6 s (144 k-points) to 23 s (33 k-points) on 16 vCPUs, summing to 48 s.", "icet and the learned potential PET-MAD, search for a special quasirandom structure, and its relaxation to start DFT from (99 atoms): 37 s on 4 vCPUs (Intel Xeon).", "r²SCAN+rVV10+SOC single point with band energies, 2 runs (3 atoms, 33 k-points, bands at 10 k-points): 8 to 13 s each on 4 vCPUs (Intel Xeon).", "r²SCAN+rVV10+SOC single point with band energies (99 atoms, 1 k-point, bands at 2 k-points): 3.7 min on 16 vCPUs (Intel Xeon).", "HSE06 single point with unfolded bands (99 atoms, 1 k-point, bands at 6 k-points): 3.4 h on 32 vCPUs (Intel Xeon).", "Together these used 111 vCPU-hours.", "Its runs, timed or not, include those on its pure end members."]}}